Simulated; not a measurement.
{"formula": "LiNiPt2", "space_group": "Cmmm", "property": "relaxed structure and formation energy", "method": {"name": "r²SCAN", "program": "our DFT code", "known_error": "On magnetic metals in our tests, it missed measured formation enthalpies by 0.08 eV per atom and volumes by 2% on average. Its competing phases and elements may have used any of our builds. Put on one zero, their energies agreed within 0.13 meV per atom in nine of ten, but about one magnetic run in fifty ended in another state."}, "notes": ["A learned potential took the relaxation's first steps, and DFT finished it. No distortion of lower symmetry was looked for, except any that an order of spins or orbitals brings, so the crystal may be unstable against one.", "The values with spin–orbit coupling rest on a further run, with no atom moved and the spins started along c. All the others leave it out. In our tests on six compounds, our DFT code and VASP differed by 0.01 eV per atom on average in the coupling's effect on the formation energy.", "The hull is built from a list of measured and predicted phases of these elements, in the same method. Most of those were relaxed by a learned potential and then loosely by DFT, which in a few left the potential's cell as it was.", "In our tests the cohesive energies of 22 transition metals missed by 0.4 eV per atom on average, and a compound carries its elements' errors in proportion.", "The states at the Fermi level are averaged over about 0.1 eV.", "The formation energy is relative to bcc Li, ferromagnetic fcc Ni and fcc Pt.", "r²SCAN can give a metal moments that are too large, or that the real one lacks, and can choose the wrong order."], "structure": {"cell": {"a": 5.46, "b": 7.023, "c": 2.706}, "sites": [["Li", "2a", 0, 0, 0], ["Ni", "2b", 0.5, 0, 0], ["Pt", "4f", 0.25, 0.25, 0.5]], "relaxed_in": "r²SCAN", "before_relaxation": {"source": "a calculated one from the Alexandria database", "space_group": "Cmmm", "cell": {"a": 5.495, "b": 7.176, "c": 2.707}, "sites": [["Li", "2a", 0, 0, 0], ["Ni", "2b", 0.5, 0, 0], ["Pt", "4f", 0.25, 0.25, 0.5]]}}, "values": {"formation_energy_eV_per_atom": -0.394, "energy_above_hull_meV_per_atom": 22, "cohesive_energy_eV_per_atom": 4.79, "band_gap_eV": 0.0, "states_at_fermi_level_per_eV_per_atom": 0.55, "unenhanced_sommerfeld_coefficient_mJ_per_K2_per_mol_of_atoms": 1.29, "density_g_per_cm3": 14.59, "volume_Å3_per_atom": 12.97, "magnetic_order": "antiferromagnetic", "kind_of_order_is_decided_in_this_method": true, "net_moment_μB_per_formula_unit": 0.0, "formation_energy_with_spin_orbit_eV_per_atom": -0.374, "band_gap_with_spin_orbit_eV": 0.0, "states_at_fermi_level_with_spin_orbit_per_eV_per_atom": 0.57, "dimensions_of_bonding": 3, "is_polar": false, "nearest_neighbours_Å": {"Li–Pt": 2.6, "Ni–Pt": 2.6}, "neighbours": {"Li": "8 Pt at 2.60 Å, 2 Li at 2.71 Å and 2 Ni at 2.73 Å [cuboctahedron]", "Ni": "8 Pt at 2.60 Å, 2 Ni at 2.71 Å and 2 Li at 2.73 Å [cuboctahedron]", "Pt": "4 Li at 2.60 Å, 4 Ni at 2.60 Å and 4 Pt (2 at 2.71 and 2 at 2.73 Å) [cuboctahedron]"}, "lowest_mixture_of_other_formulas": [{"formula": "Li3Pt5", "space_group": "R-3m", "share_of_atoms": 0.667, "formation_energy_eV_per_atom": -0.578, "structure_is_from": "Alexandria"}, {"formula": "Ni3Pt", "space_group": "Pm-3m", "share_of_atoms": 0.333, "formation_energy_eV_per_atom": -0.09, "structure_is_from": "the Materials Project"}], "energy_above_that_mixture_meV_per_atom": 22}, "notes_on_the_results": {"notes": ["Learned potentials relaxed some other structures of this formula and put them higher, and DFT didn't calculate them. The nearest is in space group Fm-3m, and is estimated to lie about 65 meV per atom higher.", "The relaxed crystal is itself among the listed phases, one from Alexandria."]}, "run_times": {"relaxation_and_ground_state": ["The learned potential PET-OMat, first guess at the structure, which DFT may not use (4 atoms): 10 s on 4 vCPUs (AMD EPYC).", "Our DFT code, r²SCAN single point, 11 runs: from 4 s (4 atoms, 784 k-points, light settings) to 9 s (8 atoms, 432 k-points, spin-polarised, light settings) on 4 vCPUs (AMD EPYC), summing to 65 s.", "Our DFT code, r²SCAN single point, 6 runs (spin-polarised): from 8 s (16 atoms, 196 k-points, light settings) to 29 s (16 atoms, 250 k-points, light settings) on 16 vCPUs, summing to 88 s.", "Our DFT code, r²SCAN relaxation, 4 runs (spin-polarised): from 5 s (4 atoms, 686 k-points, 4 steps) to 30 s (8 atoms, 810 k-points, 5 steps) on 16 vCPUs, summing to 69 s.", "Our DFT code, r²SCAN single point (8 atoms, 432 k-points, spin-polarised, light settings): 31 s on 4 vCPUs (AMD EPYC).", "Our DFT code, r²SCAN single point with band energies (8 atoms, 810 k-points, bands at 332 k-points, spin-polarised): 21 s on 16 vCPUs (Intel Xeon).", "Our DFT code, r²SCAN single point with density of states (8 atoms, 216 k-points, 1,728-point k-mesh for the density of states, spin-polarised): 15 s on 16 vCPUs (Intel Xeon).", "Our DFT code, r²SCAN+SOC single point with density of states (8 atoms, 216 k-points, 1,728-point k-mesh for the density of states): 2.0 min on 16 vCPUs (Intel Xeon).", "Together these used 91 vCPU-minutes."]}}